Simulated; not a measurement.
{"formula": "In3PuBr6", "space_group": "P2_1/c", "property": "relaxed structure and formation energy", "method": {"name": "r²SCAN+U (U = 1 eV on Pu)", "program": "dft", "known_error": "On 18 oxides and halides of Np and Pu in our tests, each left out of the fit of its elements' energies, it missed measured formation enthalpies by 0.04 eV per atom on average, but, partly against estimated enthalpies, it put some halides 0.05 to 0.27 too low."}, "notes": ["A learned potential took the relaxation's first steps, and DFT finished it. No distortion of lower symmetry was looked for, except any that an order of spins or orbitals brings, so the crystal may be unstable against one.", "The values with spin–orbit coupling rest on a further run, with no atom moved and the spins started along c. All the others leave it out.", "The hull is built from a list of measured and predicted phases of these elements, in the same method. Most of those were relaxed by a learned potential and then loosely by DFT, which in a few left the potential's cell as it was.", "The energies of the metals with a U, and of O₂, F₂ and Cl₂, each have a shift that is fitted to measured formation enthalpies.", "The density takes Pu's mass number as 244.", "A label such as In1 counts that element's sites, in the structure's order.", "Our list of phases has no other structure of this formula, so none was compared.", "The moments on plutonium are the spins alone, without the orbital moment, which opposes the spin and is usually as large or larger. The real moments on plutonium, and their order, may be quite different, or they may vanish. With five 5f electrons plutonium's real moment is about 1 μB at most, and with six it is zero, so a larger spin here doesn't mean a larger real moment.", "Plutonium has no stable isotope, so this crystal is radioactive.", "The formation energy isn't corrected for spin–orbit coupling.", "In our tests on NpO₂ and PuO₂, the gap in r²SCAN+U was 0.9 to 1.4 eV too narrow (against the measured gaps in McCleskey et al., J. Appl. Phys. 113, 013515, 2013).", "r²SCAN+U can choose the wrong magnetic order, or give one to a crystal that really has none."], "caution": "Some of these results are doubtful; see the notes after them.", "structure": {"cell": {"a": 7.587, "b": 8.751, "c": 12.808, "beta": 120.54}, "sites": [["In", "2a", 0, 0, 0], ["In", "4e", 0.1953, 0.0858, 0.7308], ["Pu", "2d", 0.5, 0, 0.5], ["Br", "4e", 0.1359, 0.1595, 0.4572], ["Br", "4e", 0.2623, 0.7213, 0.4175], ["Br", "4e", 0.418, 0.0691, 0.2593]], "relaxed_in": "r²SCAN+U (U = 1 eV on Pu)", "before_relaxation": {"source": "a calculated one from the Alexandria database", "space_group": "P2_1/c", "cell": {"a": 7.787, "b": 8.663, "c": 13.205, "beta": 121.96}, "sites": [["In", "2a", 0, 0, 0], ["In", "4e", 0.1983, 0.081, 0.7261], ["Pu", "2d", 0.5, 0, 0.5], ["Br", "4e", 0.1448, 0.1637, 0.4585], ["Br", "4e", 0.2528, 0.7253, 0.4174], ["Br", "4e", 0.4117, 0.0678, 0.2632]]}}, "values": {"formation_energy_eV_per_atom": -1.241, "energy_above_hull_meV_per_atom": 12, "band_gap_eV": 1.68, "gap_is_direct": false, "least_direct_gap_eV": 1.73, "density_g_per_cm3": 4.84, "volume_Å3_per_atom": 36.62, "magnetic_order": "ferromagnetic", "kind_of_order_is_decided_in_this_method": false, "net_moment_μB_per_formula_unit": 5.0, "band_gap_with_spin_orbit_eV": 1.71, "dimensions_of_bonding": 3, "is_polar": false, "nearest_neighbours_Å": {"Pu–Br": 2.88, "In–Br": 3.18}, "neighbours": {"In1": "6 Br (2 at 3.28, 2 at 3.29 and 2 at 3.31 Å) [InBr₆ octahedron, angles 77 to 103°]", "In2": "6 Br at 3.18 to 3.46 Å [1 more Br at 3.86 Å]", "Pu": "6 Br (2 at 2.88, 2 at 2.89 and 2 at 2.90 Å) [PuBr₆ octahedron]", "Br1": "1 Pu at 2.89 Å and 3 In (1 at 3.25, 1 at 3.29 and 1 at 3.36 Å)", "Br2": "1 Pu at 2.90 Å and 3 In (1 at 3.31, 1 at 3.44 and 1 at 3.46 Å)", "Br3": "1 Pu at 2.88 Å and 3 In (1 at 3.18, 1 at 3.28 and 1 at 3.39 Å)"}, "lowest_mixture_of_other_formulas": [{"formula": "InBr", "space_group": "Cmcm", "share_of_atoms": 0.6, "formation_energy_eV_per_atom": -0.765, "structure_is_from": "the Materials Project"}, {"formula": "PuBr3", "space_group": "C2/m", "share_of_atoms": 0.4, "formation_energy_eV_per_atom": -1.983, "structure_is_from": "the Materials Project"}], "energy_above_that_mixture_meV_per_atom": 12}, "notes_on_the_results": {"notes": ["Through its 6 Br, In1 shares faces with 2 In, and corners with 6 In (In–Br–In 82 to 122°) and 6 Pu. Through its 6 Br, In2 shares a face with 1 In, edges with 1 In and 2 Pu, and corners with 7 In (In–Br–In 82 to 142°) and 2 Pu. Through its 6 Br, Pu shares edges with 4 In, and corners with 10 In.", "The formation energy is relative to tetragonal In, Pu's fitted energy and solid Br₂.", "The magnetic order is undecided, since the lowest states are too close to rank with confidence. The spins lie 7.6 Å or more apart and hardly couple, so they would be paramagnetic at all but the lowest temperatures.", "The gap depends on the order: in r²SCAN+U and on the same k-points, another state, with opposed spins and no net moment, has a gap that is 0.11 eV wider.", "Occupations of the f shells' natural orbitals, out of 1 for each spin, with U = 1 eV on Pu: Pu, majority 1.00 × 3, 0.99 × 2, 0.08, 0.07 and minority 0.04 × 2, 0.03, 0.01 × 3, 0.00. These 5f orbitals are found without spin–orbit coupling, which would mix them, so the real states are combinations of them.", "The electrons with a U may settle in several states, and this is the lowest that a search found in this cell.", "The band gap is indirect, from the zone-boundary point k = (0, 0.5, 0.5) to the zone-boundary point k = (0.5, 0.5, −0.5). Both edges of the gap belong to the majority spin. The least direct gap within one spin lies at the zone-boundary point k = (0, 0.5, 0.5). Here k is in the reciprocal axes of the conventional cell."]}, "run_times": {"relaxation_and_ground_state": ["The learned potential PET-OMat, first guess at the structure, which DFT may not use (20 atoms): 11 s on 4 vCPUs (AMD EPYC).", "r²SCAN+U single point, 6 runs (20 atoms, spin-polarised): from 87 s (12 k-points, light settings) to 5.0 min (12 k-points) on 4 vCPUs (Intel Xeon), summing to 15 min.", "r²SCAN+U single point, 7 runs (spin-polarised, light settings): from 12 s (20 atoms, 12 k-points) to 86 s (40 atoms, 8 k-points) on 16 vCPUs, summing to 6.0 min.", "r²SCAN+U search for the lowest filling of the orbitals, 2 runs (20 atoms, 4 k-points, spin-polarised, light settings): 93 s to 2.5 min each on 4 vCPUs (Intel Xeon).", "r²SCAN+U relaxation, 4 runs (spin-polarised): from 2.3 min (20 atoms, 60 k-points, 2 steps) to 14 min (40 atoms, 36 k-points, 2 steps) on 16 vCPUs, summing to 32 min.", "r²SCAN+U single point with band energies, 3 runs (20 atoms, spin-polarised): from 51 s (12 k-points, bands at 14 k-points) to 3.4 min (72 k-points, bands at 32 k-points) on 16 vCPUs, summing to 5.5 min.", "r²SCAN+U+SOC single point with band energies (20 atoms, 12 k-points, bands at 14 k-points): 7.1 min on 16 vCPUs (Intel Xeon).", "Together these used 15 vCPU-hours."]}}